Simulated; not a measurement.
{"formula": "ScNbSi2O8", "space_group": "I-4m2", "property": "Seebeck coefficient against doping and temperature", "of": {"carriers": "holes"}, "method": {"name": "Boltzmann equation at a constant relaxation time, on HSE06's bands with spin–orbit coupling, as our own script fitted them to its levels and r²SCAN's", "program": "The DFT code and BoltzTraP2 26.3.1", "known_error": "In our only tests with gaps over 1 eV in r²SCAN, on three oxides and TiCoSb, whose gaps reach 2.2 eV, it fell short of all 14 measured coefficients, typically by a third."}, "notes": ["BoltzTraP2 interpolated the bands from 145 k-points that symmetry leaves distinct, and misses further points near the edges by about 1 meV.", "Each mass is that of one parabolic band with as many holes and the same conductivity or Seebeck coefficient.", "The values without an axis are for grains of all orientations side by side.", "While one sign of carrier conducts, the coefficient depends on how the relaxation time changes with energy, and not on its length. The second set of values has scattering in proportion to the density of states, which in doped crystals missed measurements by more, nearly always falling short, and sometimes had the wrong sign.", "Doping only moves the Fermi level in the static crystal's bands, which is crude at 10²¹ per cm³. Phonon drag and polarons are left out, and whether the crystal can be so doped or so heated isn't calculated.", "The remaining notes are on the crystal's structure and ground state.", "In a wide-gap oxide of Ti, V, Nb, Ta, Mo or W, the gap in r²SCAN is typically 0 to 15% below the measured edge of absorption, by our tests."], "structure": {"cell": {"a": 6.491, "c": 5.913}, "sites": [["Sc", "2a", 0, 0, 0], ["Nb", "2c", 0, 0.5, 0.25], ["Si", "2b", 0, 0, 0.5], ["Si", "2d", 0, 0.5, 0.75], ["O", "8i", 0.1924, 0, 0.6754], ["O", "8i", 0.3184, 0, 0.0621]], "relaxed_in": "r²SCAN", "starting_structure": "a calculated one from the Alexandria database"}, "values": {"net_doping_per_cm3": [1e+18, 1e+19, 1e+20, 1e+21], "seebeck_coefficient_microvolt_per_K": {"300 K": [634, 436, 242, 91], "600 K": [739, 541, 346, 173], "900 K": [810, 612, 415, 230]}, "seebeck_coefficient_with_scattering_by_density_of_states_microvolt_per_K": {"300 K": [592, 394, 201, 42], "600 K": [671, 473, 276, 97], "900 K": [728, 529, 332, 148]}, "seebeck_coefficient_by_axis_microvolt_per_K": {"a": {"300 K": [628, 430, 236, 85], "600 K": [727, 529, 333, 160], "900 K": [793, 595, 398, 213]}, "c": {"300 K": [676, 478, 281, 116], "600 K": [792, 594, 397, 218], "900 K": [863, 665, 467, 276]}}, "conductivity_over_relaxation_time_1e18_per_ohm_m_s": {"300 K": [0.012, 0.12, 1.2, 11], "600 K": [0.011, 0.11, 1.1, 10], "900 K": [0.01, 0.1, 1.0, 9.6]}, "conductivity_over_relaxation_time_by_axis_1e18_per_ohm_m_s": {"a": {"300 K": [0.016, 0.16, 1.5, 13], "600 K": [0.013, 0.13, 1.3, 12], "900 K": [0.011, 0.11, 1.1, 10]}, "c": {"300 K": [0.0047, 0.047, 0.49, 6.5], "600 K": [0.0062, 0.062, 0.63, 7.1], "900 K": [0.0073, 0.073, 0.73, 7.8]}}, "fermi_level_below_the_valence_band_top_eV": {"300 K": [-0.13, -0.07, 0.0, 0.11], "600 K": [-0.32, -0.2, -0.07, 0.08], "900 K": [-0.53, -0.35, -0.17, 0.03]}, "conductivity_mass_in_electron_masses": {"300 K": [2.4, 2.4, 2.4, 2.6], "600 K": [2.6, 2.6, 2.6, 2.7], "900 K": [2.8, 2.8, 2.8, 2.9]}, "seebeck_mass_in_electron_masses": {"300 K": [3.0, 3.0, 3.0, 3.2], "600 K": [3.4, 3.4, 3.4, 3.8], "900 K": [3.9, 3.9, 3.9, 4.1]}, "highest_power_factor_over_relaxation_time_1e10_W_per_m_K2_s": {"300 K": 9.1, "600 K": 31, "900 K": 51}, "doping_at_that_power_factor_per_cm3": {"300 K": 1e+21, "600 K": 1e+21, "900 K": 1e+21}, "seebeck_coefficient_at_that_power_factor_microvolt_per_K": {"300 K": 91, "600 K": 173, "900 K": 230}, "with_a_coefficient_of_at_least_100_microvolt_per_K": {"highest_power_factor_over_relaxation_time_1e10_W_per_m_K2_s": {"300 K": 9.0}, "doping_at_that_power_factor_per_cm3": {"300 K": 8e+20}, "seebeck_coefficient_at_that_power_factor_microvolt_per_K": {"300 K": 101}}, "gap_of_these_bands_eV": 4.49}, "ground_state": {"method": "r²SCAN", "program": "dft", "energy_above_hull_meV_per_atom": 44, "magnetic_order": "none"}, "notes_on_the_results": {"notes": ["The bands are r²SCAN's, corrected by a fit to HSE06's own levels at 57 k-points. Near the edges the fit misses a point that is left out of it by about 2 meV, on average.", "The bands have a gap of 4.49 eV, against a gap of 3.35 eV in r²SCAN with spin–orbit coupling.", "Within 0.3 eV of their top, the valence bands have maxima at Γ (one valley) and at a point near k = (0.3, 0, 0.42) (one valley, 0.28 eV lower). Here k is in the reciprocal axes of the conventional cell. Valleys with a barrier of under 15 meV between them count as one.", "The highest power factor is sought among the dopings of 10¹⁷ to 10²¹ per cm³ that give the coefficient the carriers' own sign, and leave the Fermi level within 0.5 eV of the gap. At 300, 600 and 900 K it is still rising at one of those limits. At 300 K its coefficient is under 100 μV/K in size, so the carriers' own conduction of heat would leave a poor thermoelectric."]}, "run_times": {"this_property": ["r²SCAN+SOC single point with band energies, 2 runs (12 atoms, 72 k-points): 20 s (bands at 40 k-points) and 22 s (bands at 140 k-points) on 16 vCPUs (Intel Xeon).", "r²SCAN+SOC single point with band energies, 2 runs (12 atoms, 72 k-points): 26 s (bands at 11 k-points) and 34 s (bands at 9 k-points) on 4 vCPUs (Intel Xeon).", "Gaussian-process model of a hybrid's correction to the bands, 3 runs: 1 to 2 s each on 4 vCPUs (AMD EPYC), summing to 5 s.", "HSE06+SOC single point with band energies, 2 runs (12 atoms, 32 k-points, light settings): 78 s (bands at 20 k-points) and 3.0 min (bands at 28 k-points) on 16 vCPUs (Intel Xeon).", "BoltzTraP2, band interpolation and Boltzmann transport (12 atoms, 20 bands, 145 irreducible k-points): 9 s on 4 vCPUs (AMD EPYC).", "BoltzTraP2, band interpolation and search for valleys (12 atoms, 20 bands, 145 irreducible k-points): 3 s on 4 vCPUs (AMD EPYC).", "Together these used 85 vCPU-minutes."]}}